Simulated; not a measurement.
{"formula": "KCdBe2F8", "space_group": "C2/m", "property": "band gap", "method": {"name": "HSE06, without phonons or spin–orbit coupling", "program": "dft", "known_error": "We have no test on such magnets, and in our tests on 44 magnetic insulators of 3d metals HSE06 missed the measured gap by 0.7 eV on average."}, "notes": ["The least direct gap is taken within one spin.", "HSE06's band edges were sought on its k-mesh, at points where the ground state's bands lie at or near their edges, and where its own levels pointed to a narrower gap. So a place that symmetry doesn't fix is usually taken from those bands, and is only rough.", "Coordinates of k are in the reciprocal axes of the conventional cell.", "The remaining notes are on the crystal's structure and ground state.", "r²SCAN can choose the wrong magnetic order, or give one to a crystal that really has none."], "caution": "The crystal's structure or ground state is in some doubt; see the notes after the results.", "structure": {"cell": {"a": 8.558, "b": 5.763, "c": 7.616, "beta": 127.55}, "sites": [["K", "2a", 0, 0, 0], ["Cd", "2c", 0, 0, 0.5], ["Be", "4i", 0.4604, 0, 0.6955], ["F", "4i", 0.2549, 0, 0.4714], ["F", "4i", 0.3838, 0, 0.8447], ["F", "8j", 0.0807, 0.2811, 0.7452]], "relaxed_in": "r²SCAN", "starting_structure": "a calculated one from the Alexandria database"}, "values": {"band_gap_eV": 2.73, "gap_type": "indirect", "valence_top_at": "zone-boundary point k = (0, 0, 0.5)", "conduction_bottom_at": "zone-boundary point k = (1, 0, −1)", "least_direct_gap_eV": 2.79, "least_direct_gap_at": "near k = (0.62, 0, −0.75)", "sizes_of_the_largest_moments_within_atomic_spheres_μB": {"F": 0.42}}, "ground_state": {"method": "r²SCAN", "program": "dft", "energy_above_hull_meV_per_atom": 50, "band_gap_eV": 1.14, "magnetic_order": "ferromagnetic", "kind_of_order_is_decided_in_this_method": false}, "notes_on_the_results": {"notes": ["Both edges belong to the minority spin.", "The remaining notes are on the crystal's structure and ground state.", "The crystal's relaxation moved far from the starting structure.", "The magnetic order is undecided, since the lowest states are too close to rank with confidence.", "The gap depends on the order: in r²SCAN and on the same k-points, another state, with opposed spins and no net moment, has a gap that is 0.06 eV wider."]}, "run_times": {"this_property": ["HSE06 single point with band energies (12 atoms, 48 k-points, bands at 4 k-points, spin-polarised): 49 s on 16 vCPUs (Intel Xeon)."]}}